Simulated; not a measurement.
{"material": "amorphous SiO₂/largely crystalline HfO₂ with an oxide layer of 75% Ce and 25% V", "family": "dipole layers between amorphous silica and largely crystalline hafnia", "design": {"dopant": "V", "codopant": "Ce", "share": 75}, "added_cations_1e14_per_cm2": {"Ce": 5.44, "V": 1.81}, "method": "Learned potentials made this structure. NEP89 quenched the two films, and PET-MAD relaxed them, and then, with every mass set to 25 u, melted the middle of the stack at 5000 K, held it at 3200 K for 4.5 ps, cooled it to 1400 K in 9 ps and then to 100 K, and relaxed it. r²SCAN at 500 eV (PAW, Γ point, dipole correction) then relaxed it for up to 12 steps, towards 0.12 eV/Å. Atoms tagged 0 stayed where the potentials put them, and those tagged 2 moved as one body. The undoped stacks' and crystalline oxides' values were calculated beforehand in the DFT code, with the same PAW files. A threshold shift is the vacuum step of a blank, which is the same stack with a layer of HfO₂, less this stack's.", "check_against_measurements": "This method missed its check: for six elements, differences between mean shifts were 0.32 V off, where 0.25 was allowed and predicting no change gives 0.44. That supports a large change's direction, and not its size. The other quantities are unchecked. No measured shift was compared for Ce. No measured shift was compared for V.", "limits": "There is no silicon channel, gate metal or fixed charge, and the layer was put at the interface by hand. The potentials have no explicit long-range electrostatics. PET-MAD's energies favour large dipoles more than r²SCAN's do, so it probably exaggerates differences between layers. The slab's free faces can set its gap. The melt's height is fixed by an assumed volume for each oxide, which the added thickness mostly repeats.", "note": "This is one small glass. Its step scatters from glass to glass by 0.6 to 1.2 V, depending on the layer, so only the mean of many is a prediction. A state's shares are as the DFT code divides it among the atoms, and another division would give other shares.", "zero_of_the_shifts": "The blank only adds HfO₂ to HfO₂, which should shift nothing, yet its vacuum step lies 0.26 ± 0.05 V from that of the stack with no layer, for an unknown cause. So the zero of these shifts is unsure by about that much, and those from the blank were mostly more negative than the measured ones.", "threshold_shift_of_all_cells_V": {"mean": -0.461, "standard_error": 0.061, "cells": 122, "mean_from_the_stack_with_no_layer": -0.198}, "r2SCAN": {"vacuum_step_hafnia_less_silica_eV": -1.811, "slab_gap_eV": 1.669, "highest_filled_state_shares": {"O": 0.92, "Si": 0.03, "Hf": 0.0, "V": 0.0, "Ce": 0.05}, "lowest_empty_state_shares": {"O": 0.03, "Si": 0.0, "Hf": 0.0, "V": 0.0, "Ce": 0.96}, "threshold_shift_V": 0.192, "largest_force_left_eV_per_angstrom": 0.09, "dopants": {"Ce": {"effective_coordination_number": 4.6, "oxygen_bond_angstrom": 2.2, "share_of_its_oxygens_on_Si": 0.48, "share_of_its_oxygens_on_Hf": 0.48}, "V": {"effective_coordination_number": 3.73, "oxygen_bond_angstrom": 1.696, "share_of_its_oxygens_on_Si": 0.12, "share_of_its_oxygens_on_Hf": 0.62}}, "Si_O_Si_bridges": 40, "oxygens_on_one_Si": 16, "O_O_bonds": 0}, "structure_from_the_learned_potentials": {"cell_angstrom": [10.5, 10.5, 30.0], "elements": "O O O O O O Si Si O Si Si O Si Si O O O Si O O O O O Si O Si O O O O O O Si O O Si Si Si O Si O O O O Si O O O Si O O Si Si Si O Si O O O Si O Si O O O Si O O O Si O O O Hf O Hf O O Hf O O O O O Hf Hf O O O O O O Hf O Hf O O O O Hf O O O O O O Hf Hf Hf Hf O O Hf O O O Hf Hf O O O Hf O O O Hf Hf Hf O Hf O O O Hf Hf O O Hf O O O O O Hf V O O Ce O O O Ce Ce O O O Ce O O O O V O O O O Ce O Ce", "tags": "0100101101011100000011111000011001011101100101010000111000100011111111112112211222121222121121121111222111121211222221222121222221211211121121111111111111111111111111111", "positions_angstrom": [[6.141, 8.973, 7.598], [4.91, 3.374, 15.46], [9.391, 1.949, 9.357], [10.166, 5.298, 6.551], [1.007, 7.798, 10.172], [6.963, 2.756, 8.71], [8.324, 3.217, 9.525], [0.774, 10.056, 13.563], [1.742, 6.793, 5.779], [4.468, 10.379, 10.625], [8.683, 5.002, 7.158], [8.708, 0.163, 11.419], [6.213, 4.27, 14.957], [4.421, 6.661, 14.208], [5.403, 3.307, 6.752], [3.148, 7.397, 7.956], [1.824, 9.548, 8.281], [3.17, 6.574, 6.552], [3.683, 3.306, 8.73], [4.172, 9.455, 9.347], [0.821, 6.336, 12.367], [1.568, 3.966, 12.984], [8.928, 4.859, 13.32], [2.108, 5.368, 12.418], [3.25, 5.685, 13.63], [0.199, 6.823, 6.302], [8.494, 9.266, 6.874], [4.538, 7.1, 5.823], [6.724, 8.22, 5.302], [4.952, 3.802, 11.0], [2.644, 2.408, 10.991], [7.877, 6.436, 6.936], [0.592, 8.653, 8.868], [3.261, 0.022, 11.683], [10.077, 9.801, 9.351], [9.018, 0.406, 9.844], [9.285, 7.207, 17.376], [5.763, 9.019, 12.925], [7.638, 0.006, 9.112], [7.665, 4.423, 12.383], [3.865, 7.454, 15.492], [3.407, 5.007, 6.803], [8.854, 4.558, 8.731], [6.734, 9.063, 17.152], [5.357, 8.448, 6.241], [5.153, 9.828, 14.159], [4.016, 9.436, 6.583], [3.348, 1.981, 13.557], [8.147, 7.855, 6.092], [7.968, 3.675, 6.472], [6.979, 1.038, 6.764], [7.304, 10.127, 7.585], [2.58, 1.395, 12.268], [4.035, 2.738, 10.206], [6.857, 5.671, 11.731], [4.506, 4.257, 7.719], [0.11, 7.644, 7.704], [5.345, 5.358, 8.632], [7.359, 8.902, 13.102], [3.329, 9.028, 8.031], [9.567, 7.525, 5.324], [6.842, 2.643, 7.1], [8.095, 3.473, 11.11], [5.661, 5.756, 14.691], [8.708, 6.738, 15.951], [8.745, 9.416, 12.479], [4.874, 1.34, 10.093], [1.452, 9.921, 15.015], [6.733, 3.666, 13.543], [0.52, 7.768, 11.716], [1.101, 0.941, 12.772], [1.713, 2.953, 18.979], [10.385, 3.619, 24.696], [3.425, 9.254, 19.411], [10.231, 7.865, 20.547], [10.383, 10.309, 23.171], [5.133, 9.191, 22.883], [6.828, 5.341, 21.035], [5.134, 6.651, 20.587], [5.132, 6.469, 22.684], [5.134, 3.939, 22.874], [6.881, 3.62, 24.693], [1.824, 5.511, 19.138], [8.633, 9.194, 22.878], [5.146, 1.37, 20.568], [6.883, 5.058, 23.164], [10.386, 6.425, 24.636], [10.381, 1.176, 24.647], [6.826, 2.55, 20.527], [1.632, 9.189, 22.879], [8.668, 4.889, 19.356], [5.117, 5.286, 19.038], [1.632, 7.717, 24.268], [3.398, 7.848, 20.939], [3.39, 4.143, 19.234], [8.634, 3.944, 22.882], [9.668, 9.918, 13.712], [4.918, 2.724, 18.421], [3.623, 1.177, 16.467], [6.796, 9.136, 19.181], [5.141, 1.218, 22.687], [8.633, 6.472, 22.681], [3.38, 8.865, 24.698], [3.42, 5.292, 21.02], [4.996, 7.986, 18.984], [1.737, 0.184, 19.006], [1.673, 0.372, 16.689], [1.633, 2.47, 24.272], [8.554, 6.561, 20.573], [5.132, 7.718, 24.27], [3.365, 0.086, 21.027], [10.273, 8.487, 17.359], [10.385, 5.056, 23.164], [3.384, 6.422, 24.64], [1.638, 6.466, 22.682], [10.381, 8.866, 24.695], [3.383, 10.303, 23.17], [0.024, 9.398, 19.189], [6.882, 6.426, 24.639], [6.883, 8.867, 24.696], [8.634, 1.224, 22.687], [1.602, 1.56, 20.525], [1.635, 3.937, 22.878], [9.988, 3.498, 17.358], [3.384, 3.617, 24.695], [3.384, 5.055, 23.165], [8.632, 7.722, 24.266], [5.135, 2.472, 24.269], [3.386, 1.175, 24.639], [8.546, 1.279, 20.489], [1.629, 1.217, 22.689], [6.81, 0.048, 21.028], [1.064, 5.39, 15.435], [6.883, 10.309, 23.171], [0.127, 4.281, 19.169], [10.478, 0.142, 20.988], [6.904, 7.82, 20.742], [8.634, 2.471, 24.273], [6.204, 1.161, 16.466], [10.174, 2.578, 20.355], [6.888, 1.177, 24.647], [5.133, 0.023, 19.032], [10.49, 5.357, 21.018], [1.609, 6.824, 20.663], [4.971, 2.141, 16.737], [10.291, 0.558, 17.478], [1.267, 2.137, 15.836], [2.05, 6.553, 16.947], [1.739, 8.096, 19.062], [2.952, 5.629, 11.071], [8.813, 2.124, 15.56], [5.035, 5.868, 10.669], [6.882, 4.028, 18.829], [3.093, 4.771, 17.113], [1.309, 8.834, 12.637], [8.079, 2.001, 18.398], [4.995, 9.432, 16.246], [8.61, 10.095, 19.315], [3.047, 9.317, 17.283], [4.967, 7.555, 12.932], [9.441, 8.129, 11.765], [9.276, 1.941, 17.093], [3.509, 2.597, 20.648], [8.225, 7.414, 18.625], [10.331, 5.979, 17.766], [7.203, 4.264, 16.245], [9.435, 4.803, 15.371], [5.629, 9.592, 11.422], [2.5, 3.46, 14.851]]}, "structure_after_r2SCAN": {"cell_angstrom": [10.5, 10.5, 30.0], "elements": "O O O O O O Si Si O Si Si O Si Si O O O Si O O O O O Si O Si O O O O O O Si O O Si Si Si O Si O O O O Si O O O Si O O Si Si Si O Si O O O Si O Si O O O Si O O O Si O O O Hf O Hf O O Hf O O O O O Hf Hf O O O O O O Hf O Hf O O O O Hf O O O O O O Hf Hf Hf Hf O O Hf O O O Hf Hf O O O Hf O O O Hf Hf Hf O Hf O O O Hf Hf O O Hf O O O O O Hf V O O Ce O O O Ce Ce O O O Ce O O O O V O O O O Ce O Ce", "tags": "0100101101011100000011111000011001011101100101010000111000100011111111112112211222121222121121121111222111121211222221222121222221211211121121111111111111111111111111111", "positions_angstrom": [[6.141, 8.973, 7.598], [5.115, 3.546, 15.455], [9.391, 1.949, 9.357], [10.166, 5.298, 6.551], [1.025, 7.791, 10.162], [6.963, 2.756, 8.71], [8.334, 3.212, 9.506], [0.893, 10.148, 13.525], [1.742, 6.793, 5.779], [4.542, 10.419, 10.579], [8.683, 5.002, 7.158], [8.764, 0.203, 11.42], [6.415, 4.413, 14.911], [4.594, 6.756, 14.13], [5.403, 3.307, 6.752], [3.148, 7.397, 7.956], [1.824, 9.548, 8.281], [3.17, 6.574, 6.552], [3.683, 3.306, 8.73], [4.172, 9.455, 9.347], [0.964, 6.456, 12.452], [1.699, 4.076, 13.011], [9.062, 4.949, 13.214], [2.234, 5.463, 12.401], [3.458, 5.748, 13.553], [0.199, 6.823, 6.302], [8.494, 9.266, 6.874], [4.538, 7.1, 5.823], [6.724, 8.22, 5.302], [5.036, 3.848, 10.972], [2.744, 2.469, 11.014], [7.877, 6.436, 6.936], [0.592, 8.653, 8.868], [3.405, 0.096, 11.712], [10.077, 9.801, 9.351], [9.025, 0.409, 9.832], [9.499, 7.495, 17.222], [5.87, 9.133, 12.844], [7.638, 0.006, 9.112], [7.775, 4.489, 12.323], [4.037, 7.577, 15.393], [3.407, 5.007, 6.803], [8.854, 4.558, 8.731], [6.957, 9.294, 17.038], [5.357, 8.448, 6.241], [5.227, 9.969, 14.045], [4.016, 9.436, 6.583], [3.509, 2.091, 13.558], [8.147, 7.855, 6.092], [7.968, 3.675, 6.472], [6.979, 1.038, 6.764], [7.304, 10.127, 7.585], [2.723, 1.47, 12.291], [4.112, 2.78, 10.194], [6.97, 5.744, 11.699], [4.506, 4.257, 7.719], [0.11, 7.644, 7.704], [5.345, 5.358, 8.632], [7.448, 8.997, 13.12], [3.329, 9.028, 8.031], [9.567, 7.525, 5.324], [6.842, 2.643, 7.1], [8.135, 3.485, 11.089], [5.86, 5.901, 14.632], [8.909, 7.041, 15.791], [8.844, 9.485, 12.5], [4.927, 1.374, 10.028], [1.614, 9.987, 14.954], [6.869, 3.757, 13.507], [0.6, 7.837, 11.718], [1.235, 1.05, 12.788], [1.911, 3.184, 18.832], [10.584, 3.875, 24.542], [3.627, 9.48, 19.285], [10.426, 8.096, 20.435], [10.582, 10.566, 23.016], [5.333, 9.447, 22.729], [7.033, 5.573, 20.867], [5.34, 6.885, 20.431], [5.332, 6.725, 22.53], [5.333, 4.196, 22.72], [7.08, 3.876, 24.539], [2.017, 5.739, 18.966], [8.832, 9.451, 22.723], [5.342, 1.618, 20.412], [7.082, 5.314, 23.01], [10.585, 6.682, 24.481], [10.58, 1.432, 24.493], [7.032, 2.792, 20.37], [1.831, 9.446, 22.724], [8.869, 5.15, 19.178], [5.318, 5.51, 18.887], [1.832, 7.973, 24.113], [3.61, 8.084, 20.797], [3.59, 4.374, 19.089], [8.833, 4.201, 22.727], [9.791, 10.001, 13.707], [5.142, 2.924, 18.341], [3.76, 1.377, 16.395], [6.998, 9.387, 19.061], [5.34, 1.475, 22.532], [8.832, 6.728, 22.527], [3.579, 9.122, 24.543], [3.602, 5.537, 20.859], [5.203, 8.214, 18.83], [1.961, 0.398, 18.871], [1.837, 0.504, 16.592], [1.832, 2.727, 24.118], [8.759, 6.803, 20.423], [5.332, 7.975, 24.116], [3.574, 0.335, 20.877], [10.517, 8.75, 17.221], [10.584, 5.312, 23.01], [3.583, 6.679, 24.485], [1.837, 6.723, 22.527], [10.581, 9.123, 24.54], [3.582, 10.56, 23.015], [0.218, 9.63, 19.095], [7.082, 6.682, 24.484], [7.083, 9.124, 24.542], [8.833, 1.48, 22.532], [1.814, 1.797, 20.376], [1.834, 4.194, 22.723], [10.199, 3.777, 17.151], [3.584, 3.873, 24.54], [3.583, 5.312, 23.01], [8.832, 7.978, 24.112], [5.334, 2.728, 24.114], [3.585, 1.431, 24.484], [8.748, 1.534, 20.334], [1.828, 1.474, 22.535], [6.995, 0.298, 20.87], [1.292, 5.632, 15.323], [7.083, 10.566, 23.017], [0.32, 4.504, 18.996], [10.69, 0.391, 20.839], [7.106, 8.056, 20.598], [8.833, 2.728, 24.119], [6.393, 1.306, 16.355], [10.381, 2.823, 20.206], [7.087, 1.433, 24.492], [5.327, 0.252, 18.876], [10.692, 5.587, 20.849], [1.816, 7.039, 20.512], [5.157, 2.264, 16.679], [10.485, 0.774, 17.434], [1.376, 2.254, 15.762], [2.252, 6.805, 16.816], [1.926, 8.333, 18.955], [3.017, 5.688, 11.027], [8.97, 2.181, 15.443], [5.13, 5.925, 10.644], [7.096, 4.255, 18.676], [3.287, 4.966, 16.978], [1.403, 8.96, 12.548], [8.338, 2.264, 18.262], [5.205, 9.57, 16.13], [8.804, 10.331, 19.204], [3.26, 9.466, 17.163], [5.098, 7.66, 12.861], [9.519, 8.167, 11.823], [9.534, 2.169, 16.939], [3.7, 2.843, 20.513], [8.462, 7.681, 18.487], [10.526, 6.242, 17.578], [7.458, 4.461, 16.15], [9.67, 5.121, 15.223], [5.754, 9.656, 11.329], [2.684, 3.591, 14.846]]}, "run_times": ["melt and quench of 2 cells with the learned potential PET-MAD, 64 runs (169 atoms): 2,076 to 7,426 s each on 4 vCPUs (AMD EPYC, Intel Xeon).", "r²SCAN relaxation, 126 runs (169 atoms): 527 to 4,284 s each on 16 vCPUs (AMD EPYC, Intel Xeon).", "HSE06 single point, 4 runs (169 atoms): 1,064 to 1,341 s each on 16 vCPUs (AMD EPYC, Intel Xeon).", "r²SCAN relaxation, with no result as it passed its time limit: 21,604 s on 16 vCPUs (Intel Xeon)."]}